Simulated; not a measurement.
{"formula": "Cs2Ru(NO)Cl5·2H2O", "space_group": "P2_1/c", "property": "Mössbauer parameters", "of": {"nucleus": "99Ru"}, "method": {"name": "r²SCAN", "program": "dft", "known_error": "In our tests its isomer shifts missed 11 measured ones by 0.06 mm/s on average, of a range of 1.9."}, "notes": ["The parameters are for atoms at rest. Velocities are for the γ ray of 89.4 keV. The coupling is eQVzz, for the excited level's tabulated quadrupole moment Q of +231 mb (Stone, IAEA, INDC(NDS)-0833, 2021).", "The isomer shift is against Ru metal, from the density at the nucleus by a straight line that is fitted to the measured shifts of 11 sites. Four of those are complex ions, which we calculated in salts of our own choice. We haven't compared this nucleus's calculated couplings with measured ones.", "The remaining notes are on the crystal's structure and ground state.", "The gap in r²SCAN is typically 20 to 30% too narrow, by our tests."], "values": {"sites": {"Ru": {"isomer_shift_mm_per_s": -0.3, "quadrupole_coupling_mm_per_s": 0.56, "Vzz_1e21_V_per_m2": 7.29, "asymmetry": 0.04, "Vzz_axis": "towards a neighbouring N"}}}, "structure": {"cell": {"a": 11.91, "b": 7.057, "c": 16.197, "beta": 103.85}, "sites": [["Cs", "4e", 0.047, 0.0374, 0.3404], ["Cs", "4e", 0.3402, 0.6523, 0.4168], ["Ru", "4e", 0.2931, 0.1587, 0.5971], ["O", "4e", 0.1415, 0.1935, 0.0436], ["O", "4e", 0.2304, 0.656, 0.7478], ["O", "4e", 0.4929, 0.5614, 0.1698], ["N", "4e", 0.4134, 0.0286, 0.6409], ["H", "4e", 0.0898, 0.1429, 0.078], ["H", "4e", 0.1271, 0.1158, 0.9911], ["H", "4e", 0.2195, 0.7734, 0.1951], ["H", "4e", 0.2561, 0.533, 0.733], ["Cl", "4e", 0.0516, 0.5318, 0.3816], ["Cl", "4e", 0.1794, 0.6214, 0.0594], ["Cl", "4e", 0.2335, 0.1801, 0.7269], ["Cl", "4e", 0.3313, 0.1617, 0.4593], ["Cl", "4e", 0.3888, 0.0439, 0.1253]], "relaxed_in": "r²SCAN", "starting_structure": "a measured one from the Crystallography Open Database"}, "ground_state": {"method": "r²SCAN", "program": "dft", "energy_above_hull_meV_per_atom": 15, "magnetic_order": "none"}, "notes_on_the_results": {"notes": ["By Löwdin's projections, Ru's d orbitals hold 6.64 electrons, and dxy + dx²−y² − (dxz + dyz)/2 − dz² is +0.65, with z along the axis of Vzz. These counts move charge from anions to cations, so they compare only between sites with like neighbours, and to about 0.03 electron. A positive imbalance makes Vzz more positive, but uneven p orbitals, which aren't counted, often outweigh it."]}, "run_times": {"this_property": ["r²SCAN single point with electric field gradients (64 atoms, 36 k-points): 35 s on 16 vCPUs (AMD EPYC).", "r²SCAN single point (64 atoms, 36 k-points): 52 s on 16 vCPUs (AMD EPYC).", "Together these used 23 vCPU-minutes."]}}